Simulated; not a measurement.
{"formula": "Fe4Te3Se", "space_group": "P1", "property": "electric field gradients and quadrupole couplings", "method": {"name": "r²SCAN+rVV10", "program": "dft", "known_error": "In our tests on 74 crystals, none a known magnet or with a U, 83 quadrupole couplings lay typically 10% from the measured ones, but small ones can be far off, and in four salts with nearly degenerate d orbitals Fe's Mössbauer splittings were mostly 1.6 to 3 times too large."}, "notes": ["The gradients are for atoms at rest. Vzz is the tensor's principal value of largest size. A site's number counts its element's sites in the structure's order.", "Spin–orbit coupling is left out, which can move the gradients at and beside Te. In our tests it moved some heavy elements' by next to nothing, and Bi's in Bi₂Se₃ by over half.", "The gradients are those of the magnetic state, whose order, uneven filling of the orbitals or slight distortion can give a site a gradient or an asymmetry that the structure's symmetry forbids. Where it makes a site's atoms differ, the largest is given.", "The remaining notes are on the crystal's structure and ground state.", "In square sheets of Fe in tetrahedra, r²SCAN gives moments that are too large, and often a gap. Real crystals with such sheets are mostly metals, with smaller moments or, as in FeSe and LiFeAs, no magnetic order.", "r²SCAN+rVV10 can choose the wrong magnetic order, or give one to a crystal that really has none."], "caution": "The crystal's structure or ground state is in some doubt; see the notes after the results.", "structure": {"cell": {"a": 3.953, "b": 6.256, "c": 7.76, "alpha": 89.13, "beta": 88.26, "gamma": 87.98}, "sites": [["Fe", "1a", 0, 0, 0], ["Fe", "1a", 0.0315, 0.0142, 0.5096], ["Fe", "1a", 0.4672, 0.9983, 0.7474], ["Fe", "1a", 0.5069, 0.0008, 0.2634], ["Te", "1a", 0.4859, 0.269, 0.0021], ["Te", "1a", 0.5261, 0.29, 0.5003], ["Te", "1a", 0.9719, 0.7225, 0.7546], ["Se", "1a", 0.0191, 0.7777, 0.2602]], "relaxed_in": "r²SCAN+rVV10", "starting_structure": "a calculated one from the Materials Project"}, "values": {"sites": {"Fe1": {"Vzz_1e21_V_per_m2": -3.19, "asymmetry": 0.47, "Vzz_axis": "towards a neighbouring Fe"}, "Fe2": {"Vzz_1e21_V_per_m2": -4.24, "asymmetry": 0.54, "Vzz_axis": "at 64° to its shortest bond (to Se)"}, "Fe3": {"Vzz_1e21_V_per_m2": -3.7, "asymmetry": 0.79, "Vzz_axis": "towards a neighbouring Te"}, "Fe4": {"Vzz_1e21_V_per_m2": -3.01, "asymmetry": 0.41, "Vzz_axis": "towards a neighbouring Fe"}, "Te1": {"Vzz_1e21_V_per_m2": -4.76, "asymmetry": 0.51}, "Te2": {"Vzz_1e21_V_per_m2": 4.69, "asymmetry": 0.25}, "Te3": {"Vzz_1e21_V_per_m2": 5.21, "asymmetry": 0.66}, "Se": {"Vzz_1e21_V_per_m2": -2.33, "asymmetry": 0.63}}}, "ground_state": {"method": "r²SCAN+rVV10", "program": "dft", "energy_above_hull_meV_per_atom": 0, "magnetic_order": "antiferromagnetic"}, "notes_on_the_results": {"notes": ["By Löwdin's projections, Fe1's d orbitals hold 6.64 electrons, and dxy + dx²−y² − (dxz + dyz)/2 − dz² is −0.08, with z along the axis of Vzz; Fe2's d orbitals hold 6.65 electrons, and dxy + dx²−y² − (dxz + dyz)/2 − dz² is −0.19, with z along the axis of Vzz; Fe3's d orbitals hold 6.66 electrons, and dxy + dx²−y² − (dxz + dyz)/2 − dz² is −0.17, with z along the axis of Vzz. These counts move charge from anions to cations, so they compare only between sites with like neighbours, and to about 0.03 electron. A positive imbalance makes Vzz more positive, but uneven p orbitals, which aren't counted, often outweigh it.", "The remaining notes are on the crystal's structure and ground state.", "The crystal's relaxation began in space group Pmm2 with 8 atoms in the primitive cell, and didn't keep that symmetry."]}, "run_times": {"this_property": ["r²SCAN+rVV10 single point with electric field gradients (16 atoms, 120 k-points, spin-polarised): 2.9 min on 16 vCPUs (Intel Xeon).", "r²SCAN+rVV10 single point (16 atoms, 120 k-points, spin-polarised): 1.9 min on 16 vCPUs (AMD EPYC).", "Together these used 75 vCPU-minutes."]}}